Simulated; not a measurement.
{"formula": "Ba3LaInW2O12", "space_group": "R3m", "property": "elastic stiffness", "method": {"name": "r²SCAN, from the stresses under small strains with the atoms relaxed, at 0 K", "program": "dft", "known_error": "In our tests of r²SCAN on semiconductors and insulators without moments, the bulk modulus was typically 6% from the measured one (167 crystals), and the shear modulus 4%, mostly too high (57)."}, "notes": ["The values leave out spin–orbit coupling.", "The remaining notes are on the crystal's structure and ground state.", "In a wide-gap oxide of Ti, V, Nb, Ta, Mo or W, the gap in r²SCAN is typically 0 to 15% below the measured edge of absorption, by our tests."], "caution": "Some of these results are doubtful; see the notes after them.", "structure": {"cell": {"a": 5.733, "c": 27.614}, "sites": [["Ba", "3a", 0, 0, 0], ["Ba", "3a", 0, 0, 0.158], ["Ba", "3a", 0, 0, 0.5793], ["La", "3a", 0, 0, 0.4293], ["In", "3a", 0, 0, 0.2892], ["W", "3a", 0, 0, 0.7119], ["W", "3a", 0, 0, 0.8657], ["O", "9b", 0.1577, 0.8423, 0.9093], ["O", "9b", 0.161, 0.839, 0.7457], ["O", "9b", 0.1711, 0.8289, 0.4969], ["O", "9b", 0.1738, 0.8262, 0.3343]], "relaxed_in": "r²SCAN", "starting_structure": "a calculated one from the Materials Project"}, "values": {"bulk_modulus_GPa": null, "shear_modulus_GPa": null, "young_modulus_GPa": null, "poisson_ratio": null, "elastically_stable": null, "elastic_constants_GPa": null, "density_g_per_cm3": 7.77}, "ground_state": {"method": "r²SCAN", "program": "dft", "energy_above_hull_meV_per_atom": 50, "magnetic_order": "none"}, "notes_on_the_results": {"notes": ["A strain of about 1% moves atoms by up to 0.42 Å, and that cell ends about 2 meV per atom below the relaxed crystal. So the crystal is unstable, or only a small barrier keeps it from a lower structure, and there are no reliable elastic constants. Atoms of the site O4, counting that element's sites in the structure's order, move furthest, one of them roughly along [12−1], under the strain ε₁ = −1% (x along a and y in the plane of a and b).", "A linear fit to the stresses all the same gives, in GPa, C₁₁ = 157, C₁₂ = 138, C₁₃ = 81.2, C₃₃ = 228, C₄₄ = −53.2, C₁₄ = −40.0 (atoms relaxed under strains of about 1%, x along a and y in the plane of a and b). By those the crystal would be mechanically unstable, but such a fit can't show that it is. These numbers may be far off, and don't count as results.", "That fit includes the lower structure's stress, so its numbers aren't this crystal's."]}, "run_times": {"this_property": ["r²SCAN relaxation in a fixed cell for the elastic constants, 4 runs (19 atoms, 108 k-points): from 58 s (10 steps) to 69 s (9 steps) on 16 vCPUs, summing to 4.1 min."]}}